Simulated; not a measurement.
{"formula": "BaPd3AsP", "space_group": "Cmcm", "property": "optical response and colour of a metal", "method": {"name": "r²SCAN", "program": "dft", "known_error": "In our tests on 21 metals, its reflectance near 633 nm missed the measured one by 4 percentage points in the median, but by 19 to 28 in copper, TiN and AuAl₂, and in an earlier test by 38 in VN."}, "notes": ["The spectrum is that of independent particles, without local fields or spin–orbit coupling. The free electrons' damping isn't calculated, but taken as 0.1 eV. The transitions between bands are smeared by 0.1 eV, and their lifetimes, which would smooth peaks and dips, are left out.", "A reflectance is a flat surface's at normal incidence, and the colour is that of its mirror reflection in daylight. They and ε are means over polarisations. The film is free-standing and has that mean ε, and the sunlight is AM1.5G. The sphere is far smaller than the wavelength, and a value for a range is a mean over photon energy.", "The lowest plasmon is taken as the first energy at which ε₁ rises through zero with an ε₂ under 2, or under 5 if that zero is sharp. The strongest peak of energy loss can lie far higher. Over 8 eV ε₁ often grazes zero, so the plasmon can be many eV wide, and another zero could have counted. Its energy hasn't been tested against measurement."], "values": {"unscreened_plasma_energy_of_free_electrons_eV": 3.01, "least_unscreened_plasma_energy_over_polarisations_eV": 2.08, "polarisation_of_plasmon_and_onset": "along b", "lowest_plasmon_eV": 11.35, "interband_onset_eV": null, "reflectance_percent": {"450 nm": 36, "550 nm": 42, "633 nm": 42, "650 nm": 42}, "permittivity_at_633_nm": {"ε1": 4.2, "ε2": 13}, "interband_ε2": {"0.5 eV": 26, "0.75 eV": 26, "1 eV": 17, "1.25 eV": 14, "1.5 eV": 12, "2 eV": 13, "3 eV": 9.8, "5 eV": 6.3}, "colour_CIELAB": {"L*": 71, "a*": -2, "b*": 6, "C*": 6}, "sunlight_absorbed_by_an_opaque_piece_percent": 55, "daylight_through_a_10_nm_film_percent": 35, "width_of_hyperbolic_range_eV": 0.0, "absorption_of_a_small_sphere_in_water_um2_per_um3": {"400 to 700 nm": 18, "700 to 1350 nm": 8.5}, "mean_interband_ε2_from_800_to_2500_nm": 19}, "structure": {"cell": {"a": 6.814, "b": 12.16, "c": 6.334}, "sites": [["Ba", "4c", 0, 0.2461, 0.25], ["Pd", "4c", 0, 0.7684, 0.25], ["Pd", "8e", 0.2978, 0, 0], ["As", "4c", 0, 0.9643, 0.25], ["P", "4c", 0, 0.5839, 0.25]], "relaxed_in": "r²SCAN", "starting_structure": "a calculated one from the Alexandria database"}, "ground_state": {"method": "r²SCAN", "program": "dft", "energy_above_hull_meV_per_atom": 83, "magnetic_order": "none"}, "notes_on_the_results": {"notes": ["The free electrons' plasma energy is 3.01 eV (2.1 along a, 3.4 along b and 3.3 along c). The plasmon is given for light polarised along b, where the crystal conducts best. That polarisation's ε₁ first rises through zero at 1.25 eV, but with an ε₂ of 12 that is too damped to count as a plasmon. The lowest zero that is sharp, or has little loss, is the plasmon at 11.35 eV.", "For light polarised along b, the ε₂ of the transitions between bands is already over 1 at 0.3 eV, the lowest energy that is looked at, so no onset is given. A clear window, in which it stays under 1 just above the plasmon, is looked for only where the plasmon lies under 5 eV.", "At 633 nm, depending on the polarisation, it reflects 42% along a, 38% along b and 47% along c, a contrast of 9 points.", "The absorption of a small sphere of it in water has no strong, clear peak between 0.5 and 5 eV, but rises to 56 μm² per μm³ by 5 eV. The sphere's plasmon needs ε₁ near −3.5 and a small ε₂.", "From 5.13 eV to 7.72 eV, ε₁ is negative for one polarisation and positive for another, and that is the widest of several such stretches. But to count as hyperbolic it has to be larger in size than ε₂ in both, and no such range is 0.05 eV wide. Within that stretch it comes nearest at 7.00 eV, where ε is −0.17 + 4.2i along a, 0.90 + 4.6i along b and −0.91 + 4.2i along c."]}, "run_times": {"this_property": ["r²SCAN single point with independent-particle optics (12 atoms, 240 k-points, 120-point k-mesh for the optics, 200 bands, k·p interpolation between the k-points): 3.1 min on 4 vCPUs (Intel Xeon)."]}}